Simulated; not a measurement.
{"formula": "C17H11NdO11", "space_group": "P-1", "property": "relaxed structure and formation energy", "method": {"name": "r²SCAN+rVV10", "program": "our DFT code", "known_error": "On molecular and organic crystals with hydrogen in our tests, none with a Hubbard U, it put 14 formation energies 0.1 eV per atom below their measured enthalpies, and made volumes 5% too small, on average. Its competing phases and elements may have used any of our builds. Put on one zero, their energies agreed within 0.13 meV per atom in nine of ten, but about one magnetic run in fifty ended in another state."}, "notes": ["The hull is built from a list of measured and predicted phases of these elements, in the same method. Most of those were relaxed by a learned potential and then loosely by DFT, which in a few left the potential's cell as it was.", "The formation energy leaves out zero-point energy, which matters with so much hydrogen.", "An organic compound can lie far above the hull and still keep, since its bonds change only over high barriers.", "The groups are judged by their atoms' distances, and leave out bonds to metals.", "A label such as H1 counts that element's sites, in the structure's order.", "The formation energy is relative to double hcp Nd, H₂ molecules, graphite and O₂ molecules.", "Our list of phases has no other structure of this formula, so none was compared.", "Nd is calculated as trivalent, with its 4f electrons held in the core, so their moment and levels are left out. Its PAW file is pslibrary's, regenerated with an added f projector that was set by agreement with VASP.", "Holding 4f in the core leaves false steps in formation energy from one lanthanide to the next. In our tests against measurement, and relative to La₂O₃, the sesquioxides in plain r²SCAN are bound too weakly by 0.4 eV for each Pr, 0.25 for Nd and 0.1 for Sm, and too strongly by up to 0.1 for Tb to Er and 0.2 for Tm. Gd's and Lu's, with 4f in the valence, are 0.15 and 0.2 too weak on that scale. The steps are smaller in alloys. The energy above the hull mostly cancels these steps. A frozen 4f shell overstates the lanthanides' contraction. In our r²SCAN tests against measured cells, insulators' volumes were typically 2% too large with Pr or Nd and 1 to 2% too small with Dy to Tm, against 0.5% too large with Y, La or Lu.", "The gap in r²SCAN+rVV10 is usually too narrow, but the 4f levels that are left out, above all Pr's and Tb's, can really lie inside a wide gap, and make the real one narrower still."], "structure": {"cell": {"a": 8.808, "b": 8.715, "c": 12.559, "alpha": 81.83, "beta": 69.72, "gamma": 60.02}, "sites": [["Nd", "2i", 0.0831, 0.27, 0.0862], ["H", "2i", 0.0553, 0.0432, 0.348], ["H", "2i", 0.0635, 0.5384, 0.2709], ["H", "2i", 0.1367, 0.501, 0.6033], ["H", "2i", 0.16, 0.2323, 0.5621], ["H", "2i", 0.2133, 0.9043, -0.0088], ["H", "2i", 0.2695, 0.6032, 0.5169], ["H", "2i", 0.3407, 0.8744, 0.3854], ["H", "2i", 0.3892, 0.9344, 0.9462], ["H", "2i", 0.3809, 0.8289, 0.7889], ["H", "2i", 0.4537, 0.684, 0.0352], ["H", "2i", 0.4922, 0.4958, 0.6392], ["C", "2i", 0.1101, 0.9758, 0.7038], ["C", "2i", 0.153, 0.6455, 0.0606], ["C", "2i", 0.183, 0.5569, 0.2506], ["C", "2i", 0.2482, 0.6144, 0.1444], ["C", "2i", 0.2465, 0.4893, 0.525], ["C", "2i", 0.2583, 0.024, 0.6767], ["C", "2i", 0.2644, 0.1591, 0.6035], ["C", "2i", 0.2696, 0.5261, 0.3312], ["C", "2i", 0.3313, 0.3924, 0.8381], ["C", "2i", 0.3241, 0.1323, 0.2319], ["C", "2i", 0.3912, 0.93, 0.7307], ["C", "2i", 0.4001, 0.6411, 0.1178], ["C", "2i", 0.4059, 0.1987, 0.5865], ["C", "2i", 0.4294, 0.54, 0.3029], ["C", "2i", 0.4523, 0.9046, 0.3673], ["C", "2i", 0.4616, 0.0367, 0.2934], ["C", "2i", 0.492, 0.6001, 0.1965], ["O", "2i", 0.0316, 0.0065, 0.6247], ["O", "2i", 0.0674, 0.9086, 0.7939], ["O", "2i", 0.0728, 0.5563, 0.0656], ["O", "2i", 0.1474, 0.7596, 0.9862], ["O", "2i", 0.1578, 0.1638, 0.2775], ["O", "2i", 0.1888, 0.4811, 0.4357], ["O", "2i", 0.2087, 0.5073, 0.796], ["O", "2i", 0.2582, 0.9874, -0.0067], ["O", "2i", 0.3148, 0.2799, 0.9085], ["O", "2i", 0.3764, 0.1802, 0.1319], ["O", "2i", 0.416, 0.3385, 0.5252]], "relaxed_in": "r²SCAN+rVV10", "before_relaxation": {"source": "a measured one from the Crystallography Open Database", "space_group": "P-1", "cell": {"a": 8.828, "b": 8.875, "c": 12.658, "alpha": 81, "beta": 69.83, "gamma": 61.24}, "sites": [["Nd", "2i", 0.0829, 0.2707, 0.0824], ["H", "2i", 0.055, 0.0248, 0.3438], ["H", "2i", 0.0833, 0.5324, 0.2716], ["H", "2i", 0.1657, 0.4863, 0.5968], ["H", "2i", 0.1847, 0.2119, 0.5682], ["H", "2i", 0.2185, 0.9055, 0.0041], ["H", "2i", 0.2772, 0.5804, 0.5147], ["H", "2i", 0.3476, 0.8835, 0.3795], ["H", "2i", 0.3738, 0.9462, 0.9607], ["H", "2i", 0.3847, 0.8416, 0.7881], ["H", "2i", 0.4431, 0.6805, 0.048], ["H", "2i", 0.4947, 0.503, 0.647], ["C", "2i", 0.1157, 0.9706, 0.708], ["C", "2i", 0.1518, 0.6427, 0.0647], ["C", "2i", 0.1879, 0.5493, 0.2529], ["C", "2i", 0.2517, 0.6084, 0.1474], ["C", "2i", 0.2605, 0.476, 0.5239], ["C", "2i", 0.2642, 0.0193, 0.6808], ["C", "2i", 0.2727, 0.1513, 0.6065], ["C", "2i", 0.2793, 0.5149, 0.3313], ["C", "2i", 0.3233, 0.4015, 0.8397], ["C", "2i", 0.3252, 0.1307, 0.2246], ["C", "2i", 0.3946, 0.9279, 0.7354], ["C", "2i", 0.4043, 0.6338, 0.1189], ["C", "2i", 0.4137, 0.1919, 0.5899], ["C", "2i", 0.4383, 0.5289, 0.3015], ["C", "2i", 0.4486, 0.9057, 0.3619], ["C", "2i", 0.4597, 0.0357, 0.2881], ["C", "2i", 0.4994, 0.5898, 0.1959], ["O", "2i", 0.0365, 0.0026, 0.6299], ["O", "2i", 0.0742, 0.902, 0.7966], ["O", "2i", 0.0816, 0.5476, 0.0644], ["O", "2i", 0.1347, 0.7663, 0.9974], ["O", "2i", 0.16, 0.1611, 0.2696], ["O", "2i", 0.2006, 0.4671, 0.436], ["O", "2i", 0.2008, 0.519, 0.8016], ["O", "2i", 0.257, 0.9899, 0.0021], ["O", "2i", 0.3073, 0.2859, 0.9061], ["O", "2i", 0.378, 0.1783, 0.1254], ["O", "2i", 0.4267, 0.3293, 0.526]]}}, "values": {"formation_energy_eV_per_atom": -0.736, "energy_above_hull_meV_per_atom": 184, "band_gap_eV": 3.21, "gap_is_direct": false, "least_direct_gap_eV": 3.23, "density_g_per_cm3": 2.27, "volume_Å3_per_atom": 9.78, "magnetic_order_without_4f_moments": "none", "covalent_groups_of_non_metals_per_formula_unit": {"C17H9O10": 1, "H2O": 1}, "dimensions_of_bonding": 2, "is_polar": false, "nearest_neighbours_Å": {"H–O": 0.98, "H–C": 1.08, "C–O": 1.23, "C–C": 1.39, "Nd–O": 2.36}, "neighbours": {"Nd": "9 O at 2.36 to 2.63 Å", "H1, H5 and H8": "1 O at 0.98 to 1.00 Å, facing 1 O at 1.65 to 1.74 Å (O–H···O 162 to 178°)", "H2, H3, H4, H6, H7, H9, H10 and H11": "1 C at 1.08 to 1.09 Å", "C1, C2, C9 and C10": "2 O at 1.23 to 1.32 Å (120 to 126° apart) and 1 C at 1.48 to 1.50 Å", "C3, C7, C11, C12, C14 and C15": "1 H at 1.08 Å and 2 C at 1.39 to 1.40 Å (C–C–C 119 to 120°)", "C4, C6, C16 and C17": "3 C at 1.39 to 1.50 Å", "C5": "2 H at 1.09 Å (111° apart) and 2 O at 1.40 and 1.41 Å (O–C–O 112°)", "C8 and C13": "1 O at 1.37 Å and 2 C at 1.39 Å", "O1": "1 H at 1.00 Å and 1 C at 1.32 Å", "O2, O4, O5, O7, O9 and O10": "1 C at 1.23 to 1.27 Å and 1 Nd at 2.40 to 2.63 Å", "O3": "1 C at 1.27 Å and 2 Nd at 2.43 and 2.59 Å", "O6 and O11": "2 C at 1.37 to 1.41 Å (117° apart)", "O8": "2 H at 0.98 and 0.99 Å (108° apart) and 1 Nd at 2.36 Å"}, "lowest_mixture_of_other_formulas": [{"formula": "H2O", "space_group": "R-3", "share_of_atoms": 0.412, "formation_energy_eV_per_atom": -1.067, "structure_is_from": "the Materials Project"}, {"formula": "C", "share_of_atoms": 0.375}, {"formula": "Nd2(CO3)3", "space_group": "I2_13", "share_of_atoms": 0.175, "formation_energy_eV_per_atom": -2.448, "structure_is_by_analogy": true}, {"formula": "CO2", "space_group": "Pa-3", "share_of_atoms": 0.037, "formation_energy_eV_per_atom": -1.384, "structure_is_from": "the Materials Project"}], "energy_above_that_mixture_meV_per_atom": 184}, "measured": ["Measured at 110 K: a = 8.828 Å, b = 8.875 Å, c = 12.658 Å, α = 81.00°, β = 69.83° and γ = 61.24° (Karmakar and Goldberg, CrystEngComm, 2011; COD 7205378). The relaxed volume is 4.1% smaller. In the measured cell, the relaxed fractional coordinates put every atom but H within 0.15 Å of its measured place, and every H within 0.24 Å. A measured place of H is often rough, above all where it was found with X-rays, which hardly see H and put it too near the atom that it is bonded to."], "notes_on_the_results": {"notes": ["DFT reaches this structure both by itself and after a learned potential has taken the relaxation's first steps. No distortion of lower symmetry was looked for, except any that an order of spins or orbitals brings, so the crystal may be unstable against one.", "Through its 9 O, Nd shares an edge with 1 Nd. That count leaves out C.", "The strongest bonds, judged by their lengths, form layers, and the shortest contact between those is H–O at 1.65 Å. Between atoms other than H it is O–O at 2.64 Å.", "No moments survive from a start with parallel spins.", "The band gap is indirect, from a point near k = (−0.2, 0.05, 0.09) to the zone-boundary point k = (0, 0, 0.5). At their nearest, the two edges' k-points lie 0.25 Å⁻¹ apart. The least direct gap lies at a point near k = (−0.21, 0.03, 0.24). Here k is in the reciprocal axes of the conventional cell."]}, "run_times": {"relaxation_and_ground_state": ["The learned potential PET-OMat, first guess at the structure, which DFT may not use (80 atoms): 62 s on 4 vCPUs (AMD EPYC).", "Our DFT code, r²SCAN+rVV10 single point, 2 runs (80 atoms, 12 k-points, spin-polarised): 23 to 25 s each on 16 vCPUs (AMD EPYC).", "Our DFT code, r²SCAN+rVV10 relaxation, 5 runs (80 atoms): from 16 s (12 k-points, 2 steps) to 52 s (75 k-points, 2 steps) on 16 vCPUs (AMD EPYC), summing to 3.0 min.", "Our DFT code, r²SCAN+rVV10 single point with band energies, 3 runs (80 atoms, 12 k-points): from 15 s (bands at 15 k-points) to 51 s (bands at 96 k-points) on 16 vCPUs (AMD EPYC), summing to 98 s.", "Together these used 92 vCPU-minutes."]}}